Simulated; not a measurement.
{"material": "amorphous SiO₂/largely crystalline HfO₂ with an oxide layer of 75% Ca and 25% Sn", "family": "dipole layers between amorphous silica and largely crystalline hafnia", "design": {"dopant": "Sn", "codopant": "Ca", "share": 75}, "added_cations_1e14_per_cm2": {"Ca": 5.44, "Sn": 1.81}, "method": "Learned potentials made this structure. NEP89 quenched the two films, and PET-MAD relaxed them, and then, with every mass set to 25 u, melted the middle of the stack at 5000 K, held it at 3200 K for 4.5 ps, cooled it to 1400 K in 9 ps and then to 100 K, and relaxed it. r²SCAN at 500 eV (PAW, Γ point, dipole correction) then relaxed it for up to 12 steps, towards 0.12 eV/Å. Atoms tagged 0 stayed where the potentials put them, and those tagged 2 moved as one body. The undoped stacks' and crystalline oxides' values were calculated beforehand in the DFT code, with the same PAW files. A threshold shift is the vacuum step of a blank, which is the same stack with a layer of HfO₂, less this stack's.", "check_against_measurements": "This method missed its check: for six elements, differences between mean shifts were 0.32 V off, where 0.25 was allowed and predicting no change gives 0.44. That supports a large change's direction, and not its size. The other quantities are unchecked. No measured shift was compared for Ca. No measured shift was compared for Sn.", "limits": "There is no silicon channel, gate metal or fixed charge, and the layer was put at the interface by hand. The potentials have no explicit long-range electrostatics. PET-MAD's energies favour large dipoles more than r²SCAN's do, so it probably exaggerates differences between layers. The slab's free faces can set its gap. The melt's height is fixed by an assumed volume for each oxide, which the added thickness mostly repeats.", "note": "This is one small glass. Its step scatters from glass to glass by 0.6 to 1.2 V, depending on the layer, so only the mean of many is a prediction. A state's shares are as the DFT code divides it among the atoms, and another division would give other shares.", "zero_of_the_shifts": "The blank only adds HfO₂ to HfO₂, which should shift nothing, yet its vacuum step lies 0.26 ± 0.05 V from that of the stack with no layer, for an unknown cause. So the zero of these shifts is unsure by about that much, and those from the blank were mostly more negative than the measured ones.", "threshold_shift_of_all_cells_V": {"mean": -0.666, "standard_error": 0.08, "cells": 123, "mean_from_the_stack_with_no_layer": -0.394}, "r2SCAN": {"vacuum_step_hafnia_less_silica_eV": -0.843, "slab_gap_eV": 3.114, "highest_filled_state_shares": {"Si": 0.0, "O": 0.95, "Hf": 0.01, "Ca": 0.02, "Sn": 0.02}, "lowest_empty_state_shares": {"Si": 0.03, "O": 0.58, "Hf": 0.04, "Ca": 0.05, "Sn": 0.31}, "threshold_shift_V": -0.55, "largest_force_left_eV_per_angstrom": 0.096, "dopants": {"Ca": {"effective_coordination_number": 4.71, "oxygen_bond_angstrom": 2.364, "share_of_its_oxygens_on_Si": 0.54, "share_of_its_oxygens_on_Hf": 0.46}, "Sn": {"effective_coordination_number": 3.85, "oxygen_bond_angstrom": 1.973, "share_of_its_oxygens_on_Si": 0.38, "share_of_its_oxygens_on_Hf": 0.38}}, "Si_O_Si_bridges": 43, "oxygens_on_one_Si": 10, "O_O_bonds": 0}, "structure_from_the_learned_potentials": {"cell_angstrom": [10.5, 10.5, 29.0], "elements": "Si O O O O O O O O O Si Si O Si O O O O O Si O O Si Si Si O O Si O O O O O Si Si Si Si O O O Si O Si O O Si O Si O O O O O O O Si Si O O Si O Si Si O O Si O O O O O Si Hf Hf O Hf Hf O O O Hf O Hf O O O O O O O O O O O Hf Hf O O O O O O O O O O O Hf O O O Hf O Hf Hf O Hf O O Hf O Hf Hf O O Hf O O Hf O O Hf Hf O Hf O O O Hf O Hf O O Hf O O O O Ca Ca O O Ca Sn Sn O Ca Ca Ca O O O", "tags": "010010000000111110100001100110100011110101010110101010110010011000011110111212122212222222211122112221121221121212111212122211122111212111121221111111111111111111", "positions_angstrom": [[1.001, 0.464, 6.335], [0.879, 9.06, 9.834], [0.733, 9.462, 5.708], [10.414, 1.648, 5.993], [2.593, 9.299, 12.201], [9.079, 9.995, 8.672], [3.467, 5.588, 7.547], [7.79, 6.24, 5.347], [2.524, 7.428, 5.722], [0.857, 7.606, 7.66], [3.625, 1.691, 6.798], [9.263, 5.832, 5.93], [6.67, 1.521, 12.54], [4.071, 9.761, 11.777], [4.825, 3.384, 12.548], [9.258, 1.212, 12.39], [6.978, 6.694, 11.983], [1.061, 4.887, 7.896], [1.053, 9.596, 14.349], [0.24, 6.236, 8.29], [2.949, 3.075, 7.285], [9.174, 3.035, 8.026], [0.988, 7.881, 6.057], [0.44, 3.913, 13.042], [2.549, 6.116, 12.458], [4.939, 6.402, 5.399], [7.831, 2.153, 5.969], [9.625, 2.0, 11.047], [10.444, 6.575, 9.885], [4.55, 7.909, 7.479], [5.139, 1.923, 10.357], [6.599, 3.22, 8.026], [0.977, 0.293, 7.941], [2.572, 4.368, 8.159], [7.991, 1.146, 13.378], [0.104, 10.331, 9.187], [0.843, 7.713, 10.688], [7.368, 8.986, 10.517], [10.41, 6.859, 5.337], [5.214, 8.669, 12.099], [3.802, 6.824, 6.514], [8.281, 2.271, 10.191], [9.294, 2.764, 6.403], [7.604, 4.685, 9.87], [5.089, 1.95, 6.131], [6.33, 7.877, 11.184], [3.077, 4.228, 9.655], [7.906, 3.385, 9.004], [2.199, 6.853, 11.031], [3.947, 0.714, 8.032], [4.219, 0.714, 12.539], [9.305, 6.053, 7.554], [0.139, 1.05, 10.237], [6.349, 5.993, 7.509], [4.154, 5.918, 12.552], [5.213, 1.91, 12.016], [7.565, 9.588, 9.003], [6.233, 4.165, 5.572], [0.216, 8.139, 12.131], [6.339, 5.727, 5.902], [6.504, 0.295, 8.777], [4.977, 0.645, 9.289], [1.429, 8.665, 13.157], [2.498, 0.951, 5.887], [7.126, 8.416, 7.984], [6.422, 2.822, 6.44], [9.533, 4.225, 5.677], [9.917, 5.058, 13.493], [5.604, 7.168, 9.815], [1.878, 4.663, 12.725], [4.261, 10.0, 10.186], [5.906, 7.376, 8.214], [2.047, 2.918, 19.538], [8.582, 2.921, 19.368], [10.175, 0.787, 16.29], [8.818, 6.908, 23.234], [5.23, 7.92, 19.364], [1.814, 8.162, 21.65], [3.469, 9.311, 19.986], [1.817, 0.187, 21.844], [3.567, 9.574, 22.134], [5.316, 8.162, 21.652], [7.216, 10.478, 18.469], [0.07, 5.758, 23.658], [3.566, 2.951, 23.605], [8.817, 5.435, 21.848], [0.067, 8.198, 23.607], [5.315, 2.911, 21.648], [7.063, 2.95, 23.604], [7.066, 8.2, 23.609], [3.568, 0.511, 23.658], [1.436, 1.358, 18.472], [3.576, 4.167, 20.121], [9.285, 7.861, 15.413], [3.567, 4.323, 22.133], [0.067, 9.572, 22.136], [2.088, 4.189, 18.06], [5.09, 6.956, 17.491], [0.067, 2.949, 23.603], [7.066, 0.51, 23.663], [1.817, 2.912, 21.649], [7.177, 9.273, 20.053], [10.479, 3.81, 19.708], [3.568, 5.76, 23.661], [5.309, 9.687, 18.228], [8.816, 8.162, 21.652], [5.319, 0.186, 21.844], [0.077, 10.42, 18.307], [1.831, 9.363, 17.903], [5.316, 5.437, 21.845], [6.937, 6.858, 19.444], [7.066, 9.573, 22.138], [3.748, 0.984, 16.43], [1.818, 6.907, 23.232], [5.256, 3.2, 19.528], [0.206, 6.751, 19.781], [9.649, 2.78, 15.798], [8.816, 0.186, 21.849], [8.42, 3.22, 17.38], [5.317, 1.658, 23.232], [5.062, 4.161, 17.797], [8.817, 1.658, 23.233], [5.316, 6.908, 23.234], [7.065, 5.761, 23.658], [3.794, 1.738, 19.377], [3.469, 0.154, 18.172], [7.348, 0.267, 16.498], [0.067, 0.51, 23.659], [1.818, 1.659, 23.232], [3.443, 5.265, 15.482], [0.14, 9.34, 19.991], [1.869, 7.947, 19.466], [7.065, 4.323, 22.133], [10.47, 4.509, 16.341], [0.068, 4.323, 22.133], [8.88, 9.133, 17.949], [7.074, 4.094, 20.001], [1.661, 6.681, 17.529], [8.775, 7.666, 19.493], [1.82, 5.437, 21.842], [0.288, 5.351, 18.196], [3.563, 8.201, 23.604], [8.816, 2.912, 21.65], [3.563, 5.644, 17.476], [6.578, 1.837, 18.781], [10.358, 3.378, 11.568], [0.617, 2.745, 14.183], [7.954, 10.148, 13.915], [8.772, 5.597, 11.555], [0.335, 6.428, 15.161], [9.037, 1.017, 19.131], [6.268, 4.356, 15.201], [1.985, 0.952, 15.031], [4.772, 4.792, 14.1], [8.78, 9.659, 15.637], [8.155, 2.256, 14.579], [5.085, 4.788, 10.377], [6.172, 2.307, 16.299], [6.928, 5.606, 17.348], [3.505, 6.769, 19.425], [8.98, 6.19, 18.047], [2.017, 7.168, 13.625]]}, "structure_after_r2SCAN": {"cell_angstrom": [10.5, 10.5, 29.0], "elements": "Si O O O O O O O O O Si Si O Si O O O O O Si O O Si Si Si O O Si O O O O O Si Si Si Si O O O Si O Si O O Si O Si O O O O O O O Si Si O O Si O Si Si O O Si O O O O O Si Hf Hf O Hf Hf O O O Hf O Hf O O O O O O O O O O O Hf Hf O O O O O O O O O O O Hf O O O Hf O Hf Hf O Hf O O Hf O Hf Hf O O Hf O O Hf O O Hf Hf O Hf O O O Hf O Hf O O Hf O O O O Ca Ca O O Ca Sn Sn O Ca Ca Ca O O O", "tags": "010010000000111110100001100110100011110101010110101010110010011000011110111212122212222222211122112221121221121212111212122211122111212111121221111111111111111111", "positions_angstrom": [[1.001, 0.464, 6.335], [0.872, 9.034, 9.843], [0.733, 9.462, 5.708], [10.414, 1.648, 5.993], [2.598, 9.154, 12.199], [9.079, 9.995, 8.672], [3.467, 5.588, 7.547], [7.79, 6.24, 5.347], [2.524, 7.428, 5.722], [0.857, 7.606, 7.66], [3.625, 1.691, 6.798], [9.263, 5.832, 5.93], [6.587, 1.274, 12.374], [4.049, 9.673, 11.75], [4.833, 3.262, 12.51], [9.209, 1.11, 12.262], [6.99, 6.673, 11.988], [1.061, 4.887, 7.896], [1.106, 9.389, 14.362], [0.24, 6.236, 8.29], [2.949, 3.075, 7.285], [9.174, 3.035, 8.026], [0.988, 7.881, 6.057], [0.459, 3.774, 12.918], [2.559, 5.954, 12.352], [4.939, 6.402, 5.399], [7.831, 2.153, 5.969], [9.583, 1.952, 10.962], [10.427, 6.56, 9.87], [4.55, 7.909, 7.479], [5.058, 1.885, 10.307], [6.599, 3.22, 8.026], [0.977, 0.293, 7.941], [2.572, 4.368, 8.159], [7.919, 0.893, 13.185], [0.111, 10.302, 9.178], [0.855, 7.667, 10.67], [7.372, 8.976, 10.511], [10.41, 6.859, 5.337], [5.225, 8.633, 12.1], [3.802, 6.824, 6.514], [8.225, 2.209, 10.13], [9.294, 2.764, 6.403], [7.619, 4.669, 9.891], [5.089, 1.95, 6.131], [6.35, 7.856, 11.185], [3.084, 4.229, 9.65], [7.906, 3.385, 9.004], [2.199, 6.776, 10.971], [3.947, 0.714, 8.032], [4.107, 0.651, 12.497], [9.305, 6.053, 7.554], [0.156, 1.04, 10.194], [6.349, 5.993, 7.509], [4.17, 5.794, 12.462], [5.149, 1.804, 11.948], [7.565, 9.588, 9.003], [6.233, 4.165, 5.572], [0.226, 8.031, 12.119], [6.339, 5.727, 5.902], [6.504, 0.295, 8.777], [4.964, 0.597, 9.274], [1.452, 8.466, 13.158], [2.498, 0.951, 5.887], [7.126, 8.416, 7.984], [6.422, 2.822, 6.44], [9.533, 4.225, 5.677], [9.986, 4.932, 13.424], [5.62, 7.158, 9.812], [1.902, 4.49, 12.561], [4.263, 9.93, 10.163], [5.906, 7.376, 8.214], [2.008, 2.356, 19.276], [8.535, 2.36, 19.14], [10.075, 0.423, 16.055], [8.773, 6.325, 22.964], [5.22, 7.408, 19.103], [1.769, 7.58, 21.379], [3.423, 8.781, 19.709], [1.772, -0.395, 21.574], [3.522, 8.992, 21.863], [5.272, 7.58, 21.381], [7.165, 9.955, 18.156], [0.025, 5.176, 23.387], [3.522, 2.369, 23.334], [8.772, 4.853, 21.578], [0.022, 7.615, 23.336], [5.27, 2.329, 21.378], [7.018, 2.368, 23.333], [7.021, 7.618, 23.339], [3.523, -0.071, 23.388], [1.411, 0.803, 18.205], [3.538, 3.622, 19.834], [9.277, 7.565, 15.005], [3.522, 3.74, 21.863], [0.022, 8.99, 21.866], [2.025, 3.641, 17.809], [5.068, 6.42, 17.274], [0.022, 2.367, 23.332], [7.021, -0.072, 23.392], [1.772, 2.33, 21.378], [7.129, 8.753, 19.762], [10.429, 3.256, 19.47], [3.523, 5.178, 23.39], [5.262, 9.164, 17.941], [8.771, 7.58, 21.381], [5.274, -0.396, 21.574], [0.036, 9.889, 17.999], [1.783, 8.82, 17.629], [5.271, 4.854, 21.574], [6.942, 6.347, 19.171], [7.021, 8.99, 21.868], [3.754, 0.572, 16.208], [1.773, 6.325, 22.961], [5.219, 2.639, 19.275], [0.154, 6.205, 19.574], [9.622, 2.397, 15.587], [8.771, -0.396, 21.578], [8.396, 2.815, 17.176], [5.272, 1.075, 22.961], [5.047, 3.611, 17.537], [8.772, 1.076, 22.963], [5.271, 6.325, 22.964], [7.02, 5.179, 23.388], [3.757, 1.188, 19.11], [3.416, -0.377, 17.882], [7.244, -0.187, 16.195], [0.022, -0.072, 23.388], [1.773, 1.077, 22.961], [3.382, 4.857, 15.324], [0.07, 8.788, 19.689], [1.829, 7.41, 19.208], [7.02, 3.741, 21.863], [10.456, 4.095, 16.126], [0.023, 3.741, 21.862], [8.827, 8.657, 17.627], [7.025, 3.547, 19.746], [1.634, 6.16, 17.367], [8.766, 7.193, 19.21], [1.775, 4.855, 21.571], [0.24, 4.824, 18.012], [3.518, 7.619, 23.333], [8.771, 2.33, 21.379], [3.547, 5.103, 17.353], [6.559, 1.313, 18.507], [10.299, 3.333, 11.452], [0.602, 2.515, 13.957], [7.94, 9.858, 13.594], [8.805, 5.604, 11.596], [0.368, 6.154, 15.164], [9.003, 0.477, 18.853], [6.325, 4.149, 15.024], [2.136, 0.799, 14.696], [4.803, 4.658, 14.004], [8.742, 9.333, 15.313], [8.046, 1.936, 14.442], [5.118, 4.741, 10.331], [6.144, 1.93, 16.069], [6.954, 5.116, 17.14], [3.486, 6.244, 19.212], [9.025, 5.82, 17.696], [2.023, 6.958, 13.563]]}, "run_times": ["melt and quench of 2 cells with the learned potential PET-MAD, 64 runs (162 atoms): 1,901 to 6,134 s each on 4 vCPUs (AMD EPYC, Intel Xeon).", "r²SCAN relaxation, 128 runs (162 atoms): 123 to 1,045 s each on 16 vCPUs (AMD EPYC, Intel Xeon).", "HSE06 single point, 4 runs (162 atoms): 644 to 1,051 s each on 16 vCPUs (Intel Xeon)."]}